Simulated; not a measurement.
{"material": "amorphous SiO₂/largely crystalline HfO₂ with an oxide layer of 50% Nb and 50% Tm", "family": "dipole layers between amorphous silica and largely crystalline hafnia", "design": {"dopant": "Tm", "codopant": "Nb", "share": 50}, "added_cations_1e14_per_cm2": {"Nb": 3.63, "Tm": 3.63}, "method": "Learned potentials made this structure. NEP89 quenched the two films, and PET-MAD relaxed them, and then, with every mass set to 25 u, melted the middle of the stack at 5000 K, held it at 3200 K for 4.5 ps, cooled it to 1400 K in 9 ps and then to 100 K, and relaxed it. r²SCAN in our DFT code at 500 eV (PAW, Γ point, dipole correction) then relaxed it for up to 12 steps, towards 0.12 eV/Å. Atoms tagged 0 stayed where the potentials put them, and those tagged 2 moved as one body. The undoped stacks' and crystalline oxides' values were calculated beforehand in our DFT code, with the same PAW files. A threshold shift is the vacuum step of a blank, which is the same stack with a layer of HfO₂, less this stack's. The learned potential is poor for open 4f shells, so it melted Lu in place of Tm, and only the DFT relaxation tells the two apart. There Tm is trivalent, with its 4f electrons held in the core, so their levels are left out of the gap.", "check_against_measurements": "This method missed its check: for six elements, differences between mean shifts were 0.32 V off, where 0.25 was allowed and predicting no change gives 0.44. That supports a large change's direction, and not its size. The other quantities are unchecked. No measured shift was compared for Nb. No measured shift was compared for Tm.", "limits": "There is no silicon channel, gate metal or fixed charge, and the layer was put at the interface by hand. The potentials have no explicit long-range electrostatics. PET-MAD's energies favour large dipoles more than r²SCAN's do, so it probably exaggerates differences between layers. The slab's free faces can set its gap. The melt's height is fixed by an assumed volume for each oxide, which the added thickness mostly repeats.", "note": "This is one small glass. Its step scatters from glass to glass by 0.6 to 1.2 V, depending on the layer, so only the mean of many is a prediction. A state's shares are as our DFT code divides it among the atoms, and another division would give other shares.", "caution": "Some of these results are doubtful; see the notes after them.", "zero_of_the_shifts": "The blank only adds HfO₂ to HfO₂, which should shift nothing, yet its vacuum step lies 0.26 ± 0.05 V from that of the stack with no layer, for an unknown cause. So the zero of these shifts is unsure by about that much, and those from the blank were mostly more negative than the measured ones. This layer's mean shift is negative from the blank and positive from the stack with no layer, so the calculation doesn't show which way it moves a threshold.", "threshold_shift_of_all_cells_V": {"mean": -0.153, "standard_error": 0.073, "cells": 128, "mean_from_the_stack_with_no_layer": 0.112}, "r2SCAN": {"vacuum_step_hafnia_less_silica_eV": -1.07, "slab_gap_eV": 3.643, "highest_filled_state_shares": {"O": 0.95, "Si": 0.0, "Hf": 0.05, "Tm": 0.0, "Nb": 0.0}, "lowest_empty_state_shares": {"O": 0.31, "Si": 0.01, "Hf": 0.02, "Tm": 0.01, "Nb": 0.64}, "threshold_shift_V": -0.625, "largest_force_left_eV_per_angstrom": 0.074, "dopants": {"Nb": {"effective_coordination_number": 4.4, "oxygen_bond_angstrom": 1.9, "share_of_its_oxygens_on_Si": 0.12, "share_of_its_oxygens_on_Hf": 0.41}, "Tm": {"effective_coordination_number": 4.86, "oxygen_bond_angstrom": 2.164, "share_of_its_oxygens_on_Si": 0.41, "share_of_its_oxygens_on_Hf": 0.18}}, "Si_O_Si_bridges": 45, "oxygens_on_one_Si": 7, "O_O_bonds": 0}, "structure_from_the_learned_potentials": {"cell_angstrom": [10.5, 10.5, 29.0], "elements": "O O O O O Si Si O O O O O O O Si O O Si O O O Si Si Si Si O O Si O O O Si O Si O O O O O O O Si O O O Si O Si O O Si Si O O Si O Si O O Si Si O O O Si O Si O O Si O Si O O O O Hf Hf O Hf Hf O O O O O O O O Hf O O Hf Hf O Hf O Hf Hf O O O Hf O Hf Hf O Hf O Hf O O O O Hf O Hf Hf O Hf O Hf O Hf O O O O O O O O O O O O O O O Hf Hf Hf O O O O O O O Tm O Tm Tm O Nb Nb Nb O O O O O Nb O O Tm O O", "tags": "000100001100000111100001011101001111100100100110101111101101001110011110211212212211111222212122211111211222112122121222111211122212112221212112111111111111111111111111", "positions_angstrom": [[8.595, 2.858, 5.049], [7.49, 2.323, 7.359], [4.572, 2.184, 7.643], [4.123, 6.197, 11.913], [8.938, 7.068, 8.3], [7.246, 3.088, 5.95], [4.482, 1.883, 6.054], [7.182, 4.684, 6.232], [7.335, 2.56, 11.652], [4.621, 0.165, 9.387], [0.291, 10.341, 7.713], [3.583, 8.041, 5.597], [9.866, 8.601, 6.007], [5.073, 6.066, 6.161], [10.054, 2.414, 5.651], [9.113, 6.349, 10.486], [1.704, 4.883, 12.207], [4.657, 1.795, 9.191], [3.394, 2.199, 10.126], [5.875, 2.416, 5.37], [7.478, 7.368, 6.199], [3.532, 6.531, 6.201], [8.811, 2.454, 8.281], [4.128, 7.783, 11.672], [6.568, 6.095, 6.736], [8.487, 3.57, 9.396], [2.133, 9.798, 10.401], [3.534, 2.128, 11.749], [2.935, 6.519, 7.722], [3.122, 4.868, 9.94], [10.207, 0.818, 5.313], [3.209, 9.513, 6.185], [4.022, 3.675, 12.202], [1.546, 8.984, 11.75], [0.857, 9.762, 13.03], [2.136, 1.82, 12.413], [9.057, 1.133, 9.241], [2.65, 5.409, 5.387], [6.499, 6.269, 8.357], [5.921, 2.698, 9.644], [4.184, 0.282, 5.809], [2.167, 3.931, 5.928], [0.909, 6.177, 9.136], [8.343, 9.506, 7.826], [10.048, 2.59, 7.261], [7.509, 6.433, 9.716], [4.938, 1.339, 12.09], [9.527, 10.202, 8.723], [6.915, 5.107, 10.568], [0.786, 3.398, 5.225], [3.169, 4.947, 11.579], [0.426, 10.023, 14.634], [9.984, 8.963, 9.687], [4.062, 8.168, 10.081], [10.254, 7.288, 9.662], [2.064, 4.099, 7.563], [3.447, 9.514, 9.387], [2.856, 8.366, 12.461], [1.741, 9.798, 5.589], [7.135, 3.511, 10.344], [8.673, 8.107, 7.031], [3.147, 9.31, 7.787], [0.666, 7.662, 11.246], [5.406, 8.458, 12.356], [6.893, 8.739, 11.821], [3.262, 2.797, 5.524], [2.335, 5.307, 8.633], [7.094, 7.848, 10.472], [7.097, 10.35, 11.637], [6.573, 1.251, 12.3], [7.821, 8.312, 13.093], [0.245, 10.005, 6.123], [3.979, 2.818, 23.884], [9.493, 6.418, 14.04], [2.664, 6.313, 19.979], [1.538, 2.817, 23.945], [8.96, 0.975, 19.674], [2.687, 4.566, 23.519], [9.187, 8.066, 21.93], [0.979, 9.796, 17.968], [0.099, 6.316, 22.42], [9.228, 9.822, 23.881], [5.171, 6.307, 20.267], [1.702, 6.224, 16.553], [3.872, 1.723, 14.636], [4.714, 9.845, 20.238], [9.531, 4.015, 13.081], [9.227, 2.821, 23.883], [6.786, 2.819, 23.938], [2.686, 1.066, 23.518], [6.467, 1.069, 22.12], [7.727, 7.83, 18.057], [7.933, 4.568, 23.512], [3.797, 4.58, 19.812], [1.538, 9.815, 23.943], [0.1, 2.818, 22.415], [9.19, 1.075, 21.927], [1.197, 2.721, 18.648], [3.799, 1.188, 19.913], [1.15, 3.835, 15.084], [10.5, 4.486, 18.367], [10.288, 1.11, 18.102], [2.686, 8.065, 23.521], [4.892, 1.494, 18.329], [1.2, 6.402, 18.558], [5.349, 6.319, 22.41], [6.463, 4.569, 22.121], [7.934, 8.068, 23.513], [7.738, 9.793, 19.615], [6.397, 2.908, 18.445], [3.939, 1.069, 21.933], [10.362, 8.049, 18.16], [6.787, 6.319, 23.936], [3.98, 9.821, 23.89], [9.017, 8.075, 19.723], [3.938, 8.072, 21.934], [3.913, 8.006, 19.769], [7.936, 1.069, 23.51], [1.215, 1.068, 22.129], [0.102, 9.816, 22.414], [10.378, 6.36, 20.212], [9.039, 4.512, 19.755], [10.363, 2.718, 20.262], [5.349, 2.818, 22.412], [2.335, 8.387, 18.587], [7.866, 2.717, 19.864], [5.174, 2.907, 20.294], [1.213, 4.569, 22.133], [1.54, 6.316, 23.951], [3.982, 6.319, 23.887], [10.292, 9.81, 20.166], [6.788, 9.819, 23.938], [5.256, 7.961, 18.272], [2.588, 2.449, 16.976], [9.184, 4.574, 21.928], [3.936, 4.572, 21.931], [9.228, 6.318, 23.892], [2.592, 2.884, 20.095], [1.215, 8.063, 22.132], [6.602, 9.534, 17.802], [5.348, 9.819, 22.415], [6.511, 6.251, 18.629], [8.634, 3.338, 15.683], [6.465, 8.07, 22.122], [7.653, 6.418, 15.666], [7.876, 6.293, 20.084], [10.051, 0.92, 14.561], [7.501, 1.078, 17.8], [2.413, 4.543, 18.247], [5.232, 3.333, 14.229], [7.556, 9.457, 15.917], [8.016, 1.294, 15.652], [10.352, 5.829, 12.251], [5.8, 2.536, 16.251], [2.417, 4.537, 16.199], [4.193, 1.362, 16.387], [8.432, 4.78, 14.563], [1.389, 10.099, 15.967], [10.009, 8.744, 15.045], [3.972, 4.681, 15.275], [6.842, 4.622, 13.761], [4.969, 10.181, 16.571], [8.313, 7.972, 14.891], [5.153, 4.623, 18.299], [7.66, 4.586, 18.194], [0.574, 2.6, 13.563], [6.816, 1.445, 13.881], [2.192, 0.62, 18.897]]}, "structure_after_r2SCAN": {"cell_angstrom": [10.5, 10.5, 29.0], "elements": "O O O O O Si Si O O O O O O O Si O O Si O O O Si Si Si Si O O Si O O O Si O Si O O O O O O O Si O O O Si O Si O O Si Si O O Si O Si O O Si Si O O O Si O Si O O Si O Si O O O O Hf Hf O Hf Hf O O O O O O O O Hf O O Hf Hf O Hf O Hf Hf O O O Hf O Hf Hf O Hf O Hf O O O O Hf O Hf Hf O Hf O Hf O Hf O O O O O O O O O O O O O O O Hf Hf Hf O O O O O O O Tm O Tm Tm O Nb Nb Nb O O O O O Nb O O Tm O O", "tags": "000100001100000111100001011101001111100100100110101111101101001110011110211212212211111222212122211111211222112122121222111211122212112221212112111111111111111111111111", "positions_angstrom": [[8.595, 2.858, 5.049], [7.49, 2.323, 7.359], [4.572, 2.184, 7.643], [4.36, 6.148, 11.802], [8.938, 7.068, 8.3], [7.246, 3.088, 5.95], [4.482, 1.883, 6.054], [7.182, 4.684, 6.232], [7.396, 2.545, 11.567], [4.755, 0.14, 9.312], [0.291, 10.341, 7.713], [3.583, 8.041, 5.597], [9.866, 8.601, 6.007], [5.073, 6.066, 6.161], [10.054, 2.414, 5.651], [9.169, 6.358, 10.48], [1.924, 4.893, 12.179], [4.723, 1.775, 9.166], [3.432, 2.137, 10.07], [5.875, 2.416, 5.37], [7.478, 7.368, 6.199], [3.532, 6.531, 6.201], [8.811, 2.454, 8.281], [4.29, 7.74, 11.6], [6.568, 6.095, 6.736], [8.528, 3.6, 9.364], [2.276, 9.787, 10.356], [3.649, 2.064, 11.683], [2.935, 6.519, 7.722], [3.204, 4.852, 9.878], [10.207, 0.818, 5.313], [3.209, 9.513, 6.185], [4.197, 3.607, 12.066], [1.697, 8.934, 11.659], [1.004, 9.723, 12.902], [2.265, 1.761, 12.369], [9.056, 1.135, 9.24], [2.65, 5.409, 5.387], [6.499, 6.269, 8.357], [5.956, 2.737, 9.592], [4.184, 0.282, 5.809], [2.167, 3.931, 5.928], [0.913, 6.132, 9.131], [8.343, 9.506, 7.826], [10.048, 2.59, 7.261], [7.574, 6.431, 9.67], [5.063, 1.245, 11.901], [9.527, 10.202, 8.723], [6.965, 5.122, 10.54], [0.786, 3.398, 5.225], [3.364, 4.918, 11.505], [0.604, 9.955, 14.496], [10.001, 8.962, 9.672], [4.202, 8.15, 10.018], [10.289, 7.295, 9.649], [2.064, 4.099, 7.563], [3.575, 9.499, 9.347], [2.972, 8.246, 12.368], [1.741, 9.798, 5.589], [7.169, 3.54, 10.301], [8.673, 8.107, 7.031], [3.147, 9.31, 7.787], [0.774, 7.66, 11.139], [5.53, 8.471, 12.308], [7.02, 8.712, 11.746], [3.262, 2.797, 5.524], [2.335, 5.307, 8.633], [7.158, 7.845, 10.392], [7.257, 10.3, 11.463], [6.689, 1.168, 12.132], [7.986, 8.266, 12.984], [0.245, 10.005, 6.123], [4.295, 2.74, 23.52], [9.696, 6.381, 13.965], [2.974, 6.231, 19.651], [1.854, 2.739, 23.581], [9.22, 0.923, 19.344], [3.003, 4.489, 23.155], [9.503, 7.988, 21.566], [1.209, 9.715, 17.748], [0.415, 6.238, 22.056], [9.544, 9.744, 23.517], [5.49, 6.225, 19.901], [1.984, 6.211, 16.237], [4.146, 1.635, 14.35], [5.071, 9.765, 19.811], [9.682, 4.008, 12.897], [9.543, 2.743, 23.519], [7.102, 2.741, 23.574], [3.002, 0.989, 23.154], [6.783, 0.991, 21.756], [7.975, 7.825, 17.767], [8.249, 4.49, 23.148], [4.095, 4.506, 19.453], [1.854, 9.737, 23.579], [0.416, 2.74, 22.05], [9.506, 0.997, 21.563], [1.47, 2.644, 18.292], [4.071, 1.118, 19.568], [1.282, 3.809, 14.899], [10.787, 4.411, 18.015], [10.542, 1.045, 17.775], [3.002, 7.988, 23.156], [5.145, 1.45, 17.996], [1.497, 6.345, 18.242], [5.665, 6.241, 22.046], [6.779, 4.491, 21.757], [8.25, 7.99, 23.148], [8.031, 9.719, 19.376], [6.67, 2.842, 18.128], [4.255, 0.991, 21.569], [10.62, 7.938, 17.834], [7.103, 6.241, 23.572], [4.296, 9.743, 23.526], [9.289, 7.992, 19.392], [4.254, 7.995, 21.57], [4.21, 7.909, 19.419], [8.252, 0.991, 23.146], [1.531, 0.99, 21.765], [0.418, 9.738, 22.05], [10.68, 6.273, 19.879], [9.334, 4.438, 19.401], [10.657, 2.647, 19.914], [5.665, 2.74, 22.048], [2.592, 8.316, 18.318], [8.156, 2.667, 19.55], [5.474, 2.835, 19.944], [1.529, 4.491, 21.769], [1.856, 6.238, 23.587], [4.298, 6.241, 23.523], [10.618, 9.736, 19.783], [7.104, 9.742, 23.574], [5.491, 7.822, 17.885], [2.84, 2.401, 16.644], [9.5, 4.497, 21.564], [4.252, 4.495, 21.566], [9.544, 6.24, 23.528], [2.889, 2.817, 19.726], [1.531, 7.985, 21.768], [6.769, 9.478, 17.619], [5.664, 9.742, 22.051], [6.813, 6.167, 18.231], [8.873, 3.22, 15.433], [6.781, 7.992, 21.758], [7.82, 6.339, 15.564], [8.175, 6.208, 19.704], [10.192, 0.823, 14.429], [7.746, 0.999, 17.582], [2.698, 4.496, 17.908], [5.5, 3.282, 13.998], [7.708, 9.406, 15.713], [8.185, 1.189, 15.433], [10.555, 5.802, 12.156], [6.065, 2.443, 15.969], [2.653, 4.511, 15.889], [4.413, 1.262, 16.094], [8.631, 4.74, 14.435], [1.646, 10.048, 15.74], [10.178, 8.698, 14.94], [4.186, 4.645, 14.928], [7.065, 4.643, 13.59], [5.171, 10.088, 16.327], [8.486, 7.905, 14.779], [5.431, 4.551, 17.931], [7.952, 4.492, 17.845], [0.645, 2.534, 13.438], [6.97, 1.318, 13.696], [2.475, 0.554, 18.567]]}, "notes_on_the_results": {"known_limit": "Where our DFT code holds a lanthanide's 4f shell in the core, it uses pslibrary's PAW files with an added f projector. That projector was set by agreement with VASP, so a repeat in VASP isn't wholly independent. "}, "run_times": ["melt and quench of 2 cells with the learned potential PET-MAD, 64 runs (168 atoms): 2,195 to 6,364 s each on 4 vCPUs (AMD EPYC, Intel Xeon).", "r²SCAN relaxation in our DFT code, 128 runs (168 atoms): 156 to 834 s each on 16 vCPUs (AMD EPYC, Intel Xeon).", "HSE06 single point in our DFT code, 4 runs (168 atoms): 662 to 961 s each on 16 vCPUs (AMD EPYC)."]}